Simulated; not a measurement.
{"formula": "FeNi3Pt4", "space_group": "I4/mmm", "property": "magnetocrystalline anisotropy and orbital moments", "method": {"name": "r²SCAN with spin–orbit coupling, in the projected form, by second variation, summed by tetrahedra", "program": "dft", "known_error": "On 20 ferromagnetic metals in our tests, given their measured structures and orders, it had the measured easy direction for 16 and the anisotropy constant within a factor of two for 10, but another order can reverse its sign. r²SCAN has no unique form for spins that can tilt. On 60 random magnets with small cells, in the DFT code but with smearing, older PAW data and coarser k-meshes, the spin–orbit part in its multicollinear form, which we trust less, differed from the projected form's by a median of 21%, and had the other sign for 6. In the projected form, second variation came within 10% of self-consistent runs for 56 of the 58 of those that had both."}, "notes": ["The anisotropy is for 0 K, and includes the dipolar energy. We haven't tested the orbital moments against measurements.", "An element's sites are numbered as they come in the structure.", "The remaining notes are on the crystal's structure and ground state.", "r²SCAN can give a metal moments that are too large, or that the real one lacks, and can choose the wrong order."], "caution": "Some of these results are doubtful; see the notes after them.", "values": {"anisotropy_constant_MJ_per_m3": 0.27, "anisotropy_energy_meV_per_magnetic_atom": 0.044, "easy_axis": "c", "direction_is_clear_of_the_k_point_error": false, "spin_magnetisation_T": 0.84, "orbital_moments_μB": {"spins along c": {"Fe": 0.077, "Ni1": 0.022, "Ni2": 0.073, "Pt": 0.085}, "spins along [110]": {"Fe": 0.076, "Ni1": 0.003, "Ni2": 0.035, "Pt": 0.104}}}, "structure": {"cell": {"a": 3.839, "c": 14.447}, "sites": [["Fe", "2a", 0, 0, 0], ["Ni", "2b", 0, 0, 0.5], ["Ni", "4e", 0, 0, 0.2515], ["Pt", "8g", 0, 0.5, 0.1248]], "relaxed_in": "r²SCAN", "starting_structure": "a calculated one from the Alexandria database"}, "ground_state": {"method": "r²SCAN", "program": "dft", "energy_above_hull_meV_per_atom": 0, "magnetic_order": "ferromagnetic"}, "notes_on_the_results": {"notes": ["Spin–orbit coupling is added to the collinear state by second variation. In r²SCAN the spin moments within atomic spheres are Fe 3.44, Ni1 1.00, Ni2 1.00, Pt 0.41 μB. The magnetic atoms are taken to be those of Fe, Ni1 and Ni2.", "The easy axis comes out as c. Spins at right angles to it, along [110], cost 0.044 meV per magnetic atom more, so K = 0.267 MJ/m³, to within about 0.157 from the k-points and how they are summed. K is too near its error, so which direction is easier isn't settled.", "In meV per magnetic atom, the energy along [110] less that along c is made of +0.057 from spin–orbit coupling in second variation with smearing, −0.003 from removing the smearing and −0.009 from the dipolar fields between the atoms (without a sample's shape). Half the change in each element's spin–orbit energy is Fe −0.123, Ni +0.281, Pt −0.088. That splits what two elements cause together equally between them, and would add up to the first part if second order were exact.", "Orbital moments are means over a site's atoms, projected on orthogonalised (Löwdin) atomic orbitals, in second variation, and positive where parallel to the atom's spin.", "The anisotropy field 2|K|/M would be 0.79 T and the hardness 0.69, but no field, magnetic hardness or energy product is given as a value, since K's sign isn't settled.", "The elements' parts nearly cancel, so second variation may be far off a self-consistent result.", "The dipolar part is summed over the spin density of the run without spin–orbit coupling. It leaves out each atom's field on itself, taking an atom to be all the points that lie nearest to it.", "In its projected form, r²SCAN sees the spin density only along the direction that is being tested, so a tilt of the spins away from that direction has no exchange field.", "The finest k-mesh has 13,824 points. The directions' energies are summed on it by tetrahedra, which have no smearing but converge more slowly with the k-mesh. The density, the spin and orbital moments and the elements' shares have a Gaussian smearing of 0.1 eV. The PAW data and the cutoff, of 627 eV, are the defaults of the DFT code."]}, "run_times": {"this_property": ["r²SCAN single point (8 atoms, 512 k-points, spin-polarised): 34 s on 4 vCPUs (Intel Xeon).", "NumPy and SciPy, dipolar sum over the spin density: 5 s on 4 vCPUs (Intel Xeon).", "r²SCAN single point with force-theorem magnetic anisotropy, continued from the converged state, 3 runs (8 atoms, 512 k-points, spin-polarised): from 2.3 min to 12 min (13,824-point k-mesh for the non-self-consistent bands) on 4 vCPUs (Intel Xeon), summing to 19 min.", "Together these used 80 vCPU-minutes."]}}